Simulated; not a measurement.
{"formula": "YInV2O8", "space_group": "I-4m2", "property": "phonon spectrum", "method": {"name": "harmonic phonons by finite displacements in r²SCAN", "program": "Our DFT code for the forces and phonopy 4.13 for the interpolation, with our own scripts for the force constants and sums", "known_error": "In our tests of r²SCAN, 11 of 136 crystals with a measured structure had an imaginary mode, and in 7 crystals whose lowest mode was at 20i to 73i cm⁻¹, VASP's lay within 9 cm⁻¹ of it."}, "notes": ["The force constants are from frozen waves at 4 distinct wavevectors, on a superlattice that is at least 11 Å across.", "The LO–TO splitting is from Born charges and ε∞ found by perturbation theory in our DFT code with r²SCAN.", "The optical frequencies at Γ are without the shift of the longitudinal modes.", "The zone's boundary is listed only where a wave doubles the cell.", "A negative frequency is an imaginary one.", "Wavevectors q are in the reciprocal axes of the conventional cell.", "The remaining notes are on the crystal's structure and ground state.", "In our tests on thirteen oxides of pentavalent V, the gap in r²SCAN was from 13% narrower than the measured one to 30% wider, and more often wider."], "caution": "Some of these results are doubtful; see the notes after them.", "values": {"has_imaginary_modes": true, "most_imaginary_frequency_cm-1": -40, "most_imaginary_at": "q = (1/2, 0, 1/2)", "highest_frequency_cm-1": 969, "optical_frequencies_at_gamma_cm-1": [58, 58, 88, 112, 135, 135, 187, 187, 192, 198, 238, 238, 260, 269, 273, 273, 314, 314, 352, 358, 390, 390, 425, 440, 479, 768, 780, 780, 838, 851, 851, 876, 936], "highest_longitudinal_frequency_at_gamma_cm-1": 967, "frequencies_at_zone_boundary_cm-1": {"q = (1/2, 0, 1/2)": [-40, 87, 111, 112, 120, 127, 129, 133, 184, 195, 206, 214, 214, 227, 253, 262, 269, 271, 292, 313, 320, 324, 351, 367, 382, 421, 443, 491, 774, 788, 791, 843, 843, 883, 926, 965], "q = (0, 0, 1)": [48, 48, 89, 89, 92, 128, 156, 156, 174, 200, 200, 201, 208, 251, 251, 260, 274, 274, 277, 293, 293, 298, 373, 373, 376, 410, 470, 471, 772, 772, 861, 861, 866, 875, 924, 928], "q = (1/2, 1/2, 0)": [68, 79, 126, 128, 130, 152, 153, 157, 164, 176, 179, 190, 206, 213, 224, 244, 256, 273, 300, 304, 322, 326, 337, 346, 409, 428, 459, 467, 771, 797, 840, 840, 874, 889, 927, 931]}, "dispersion_cm-1": {"(ζ, 0, 0)": {"ζ = 0": [0, 0, 0, 58, 58, 88, 112, 135, 137, 187, 192, 198, 203, 238, 259, 268, 269, 273, 287, 314, 315, 352, 358, 390, 390, 425, 440, 479, 768, 780, 838, 848, 851, 876, 936, 938], "ζ = 1/6*": [-24, 24, 55, 57, 82, 95, 116, 138, 138, 186, 192, 192, 209, 239, 255, 261, 272, 274, 290, 308, 313, 349, 363, 383, 389, 428, 440, 480, 769, 781, 837, 850, 852, 876, 933, 940], "ζ = 1/2*": [52, 58, 66, 90, 131, 132, 146, 154, 165, 184, 191, 196, 203, 219, 243, 258, 265, 268, 279, 304, 321, 328, 345, 384, 385, 428, 445, 483, 779, 780, 836, 858, 867, 873, 928, 936], "ζ = 1": [48, 48, 89, 89, 92, 128, 156, 156, 174, 200, 200, 201, 208, 251, 251, 260, 274, 274, 277, 293, 293, 298, 373, 373, 376, 410, 470, 471, 772, 772, 861, 861, 866, 875, 924, 928]}, "(ζ, ζ, 0)": {"ζ = 0": [0, 0, 0, 58, 58, 88, 112, 135, 137, 187, 192, 198, 203, 238, 259, 268, 269, 273, 287, 314, 315, 352, 358, 390, 390, 425, 440, 479, 768, 780, 838, 848, 851, 876, 936, 938], "ζ = 1/6*": [-33, 51, 67, 79, 84, 100, 118, 135, 146, 179, 192, 198, 205, 231, 260, 265, 270, 281, 282, 305, 309, 346, 367, 380, 384, 431, 439, 479, 767, 785, 837, 850, 856, 876, 932, 940], "ζ = 1/4*": [-21, 68, 91, 95, 111, 112, 123, 138, 157, 175, 190, 192, 205, 226, 257, 261, 273, 275, 283, 302, 308, 339, 365, 371, 387, 438, 438, 477, 767, 789, 837, 849, 864, 876, 930, 939], "ζ = 1/2": [68, 79, 126, 128, 130, 152, 153, 157, 164, 176, 179, 190, 206, 213, 224, 244, 256, 273, 300, 304, 322, 326, 337, 346, 409, 428, 459, 467, 771, 797, 840, 840, 874, 889, 927, 931]}, "(0, 0, ζ)": {"ζ = 0": [0, 0, 0, 58, 58, 88, 131, 135, 135, 187, 187, 192, 238, 238, 252, 259, 273, 273, 314, 314, 331, 352, 358, 390, 390, 426, 440, 479, 780, 780, 794, 851, 851, 876, 936, 967], "ζ = 5/12*": [-50, -50, 73, 73, 107, 117, 117, 137, 163, 206, 208, 213, 213, 261, 261, 267, 288, 288, 289, 307, 307, 336, 359, 359, 362, 425, 435, 496, 784, 788, 788, 841, 841, 873, 931, 969], "ζ = 1/2*": [-43, -43, 81, 81, 115, 115, 116, 138, 161, 210, 213, 213, 215, 265, 265, 270, 273, 288, 288, 311, 311, 329, 350, 350, 364, 422, 438, 498, 788, 788, 789, 841, 841, 872, 930, 967], "ζ = 1": [48, 48, 89, 89, 92, 128, 156, 156, 174, 200, 200, 201, 208, 251, 251, 260, 274, 274, 277, 293, 293, 298, 373, 373, 376, 410, 470, 471, 772, 772, 861, 861, 866, 875, 924, 928]}}, "density_of_states": {"bin_width_cm-1": 50, "percent_of_modes": [1, 7, 12, 10, 9, 13, 9, 7, 5, 4, 0, 0, 0, 0, 0, 7, 4, 6, 4, 1], "percent_imaginary": 0.6}, "mean_frequency_cm-1": null, "zero_point_energy_meV_per_atom": null, "vibrational_entropy_J_per_K_mol_atoms": null, "isochoric_heat_capacity_J_per_K_mol_atoms": null}, "structure": {"cell": {"a": 6.983, "c": 6.282}, "sites": [["Y", "2a", 0, 0, 0], ["In", "2c", 0, 0.5, 0.25], ["V", "2b", 0, 0, 0.5], ["V", "2d", 0, 0.5, 0.75], ["O", "8i", 0.1905, 0, 0.6718], ["O", "8i", 0.3134, 0, 0.0758]], "relaxed_in": "r²SCAN", "starting_structure": "a calculated one from the Alexandria database"}, "ground_state": {"method": "r²SCAN", "program": "our DFT code", "energy_above_hull_meV_per_atom": 46, "magnetic_order": "none"}, "notes_on_the_results": {"notes": ["There are imaginary modes at 1 of the 4 wavevectors that were calculated. The lowest calculated mode is 40i cm⁻¹ at q = (1/2, 0, 1/2). It has 66% of its kinetic energy on O, 15% on Y and 15% on V. O moves furthest. So the crystal would distort at 0 K, unless zero-point motion prevents it. Heat can make such a structure stable, which harmonic phonons can't show. The interpolation between the waves goes down to 50i cm⁻¹, which may be its own error.", "The sums over the modes don't count as values, since they need every mode to be real. With every imaginary mode, which is 0.6% of all, taken as a real one of the same size, the sums over the zone give a mean frequency of 378 cm⁻¹, a zero-point energy of 70.4 meV per atom, and at 298 K an entropy of 21.0 and a heat capacity of 18.6 J/(K·mol of atoms). The lowest gap in the spectrum runs from 498 to 767 cm⁻¹.", "The dispersion's lines are in the reciprocal axes of the conventional cell, and run from Γ up to the wave that doubles the primitive cell. A point with * is interpolated, which is least sure for the lowest branches, and can make a real mode imaginary. At ζ = 0 the longitudinal modes have their shift for that direction. A mode with * that lies below the lowest calculated one may be the interpolation's own error. Here the interpolation may well make the lowest modes too soft."]}, "run_times": {"this_property": ["Our DFT code, r²SCAN single point, 17 runs (12 atoms, 128 k-points): 14 to 29 s each on 4 vCPUs (AMD EPYC), summing to 6.9 min.", "Our DFT code, r²SCAN single point, 38 runs (24 atoms, 64 k-points): 11 to 20 s each on 16 vCPUs (AMD EPYC), summing to 9.1 min.", "Our DFT code, r²SCAN DFPT permittivity and Born charges with their ground state (12 atoms, 4×4×4 k-mesh, further k-points of its own for the field's response): 19 s on 4 vCPUs (AMD EPYC).", "phonopy, phonon spectrum and thermal properties from given force constants (12 atoms): 3 s on 4 vCPUs (AMD EPYC).", "phonopy, phonon density of states from given force constants (12 atoms): 2 s on 4 vCPUs (AMD EPYC).", "phonopy, phonon dispersion from given force constants (12 atoms): 2 s on 4 vCPUs (AMD EPYC).", "Together these used 2.9 vCPU-hours."]}}